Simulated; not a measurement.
{"formula": "WMo3Se2S6", "space_group": "P-6m2", "property": "band gap under pressure", "method": {"name": "r²SCAN+rVV10, from cells of slightly less and more volume with the shape and atoms relaxed, at 0 K", "program": "dft", "known_error": "In our tests of r²SCAN on nine mostly stiff crystals without moments, the gap's dE/d ln V was on average 1.0 eV from the measured one and its dE/dP 7 meV per GPa, though a soft crystal's error per GPa can be many times that."}, "notes": ["Its molecules, chains or layers are only weakly bound to one another, so the modulus, and any slope per GPa, is rough.", "The slopes leave out spin–orbit coupling, which can change them."], "caution": "The crystal's structure or ground state is in some doubt; see the notes after the results.", "structure": {"cell": {"a": 3.203, "c": 25.239}, "sites": [["W", "1a", 0, 0, 0], ["Mo", "1b", 0, 0, 0.5], ["Mo", "2h", "1/3", "2/3", 0.2459], ["Se", "2h", "1/3", "2/3", 0.4329], ["S", "2g", 0, 0, 0.1846], ["S", "2g", 0, 0, 0.3072], ["S", "2h", "1/3", "2/3", 0.0615]], "relaxed_in": "r²SCAN+rVV10", "starting_structure": "a calculated one from the Alexandria database"}, "values": {"gap_slope_with_pressure_meV_per_GPa": -28.9, "gap_slope_with_log_volume_eV": 1.17, "least_direct_gap_slope_with_log_volume_eV": -1.75, "hydrostatic_bulk_modulus_GPa": 40.5}, "ground_state": {"method": "r²SCAN+rVV10", "program": "dft", "energy_above_hull_meV_per_atom": 10, "band_gap_eV": 0.81, "band_gap_with_spin_orbit_eV": 0.8, "magnetic_order": "none"}, "notes_on_the_results": {"notes": ["With 2% less and more volume (steps of 0.02 in ln V), and the shape and atoms relaxed, the pressure changes by +0.93 and −0.69 GPa, which is a bulk modulus of 40.5 GPa. Each 1% of volume changes a by 0.11% and c by 0.79%.", "The r²SCAN+rVV10 gap changes by −28 meV when squeezed and by +19 meV when stretched, so dE/d ln V is 1.17 eV and dE/dP is −28.9 meV per GPa.", "The least direct gap changes by +35 meV when squeezed and by −35 meV when stretched, so its dE/d ln V is −1.75 eV and its dE/dP is 43.2 meV per GPa.", "The remaining notes are on the crystal's structure and ground state.", "The crystal's relaxation began in space group P3m1 with 12 atoms in the primitive cell, and ended within 0.03 Å of the higher symmetry of space group P-6m2.", "At its size, the gap in r²SCAN+rVV10 is typically 20 to 40% too narrow, by our tests, and can be under half the real one."]}, "run_times": {"this_property": ["r²SCAN+rVV10 relaxation in a fixed cell, 5 runs (12 atoms, 288 k-points): from 18 s (2 steps) to 36 s (4 steps) on 16 vCPUs (AMD EPYC), summing to 2.1 min.", "r²SCAN+rVV10 single point with band energies, 3 runs (12 atoms, 200 k-points, bands at 31 k-points): 28 s each on 4 vCPUs (AMD EPYC), summing to 84 s.", "Together these used 39 vCPU-minutes."]}}